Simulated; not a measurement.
{"formula": "YMgPd", "space_group": "P-62m", "property": "pair of antisites", "of": {"defect": "Mg and Y on each other's sites", "charge": 0}, "method": {"name": "r²SCAN supercell, relaxed in a fixed cell", "program": "dft", "known_error": "It wasn't checked against measurement; in our tests larger cells changed it by up to 0.52 eV, and may change it by more where the two atoms aren't neighbours or leave their sites."}, "notes": ["Two nearby atoms of unlike elements, from among Mg, Pd and Y, were exchanged in a supercell of 54 atoms that repeats every 11.0 Å, and all atoms were relaxed in the fixed cell.", "An element's sites are numbered in the order in which the structure lists them."], "values": {"energy_to_exchange_two_nearby_atoms_eV": 0.78}, "structure": {"cell": {"a": 7.453, "c": 4.052}, "sites": [["Y", "3f", 0.4125, 0, 0], ["Mg", "3g", 0.7565, 0, 0.5], ["Pd", "1a", 0, 0, 0], ["Pd", "2d", "1/3", "2/3", 0.5]], "relaxed_in": "r²SCAN", "starting_structure": "a calculated one from the Materials Project"}, "ground_state": {"method": "r²SCAN", "program": "dft", "energy_above_hull_meV_per_atom": 0, "magnetic_order": "none"}, "notes_on_the_results": {"notes": ["The cheapest pair that stays exchanged is Mg–Y (3.27 Å), whose exchange takes 0.78 eV.", "The mean distance to the atoms that were nearest to each site goes from 2.80 to 2.82 Å with Y on Mg's site (4 Pd) and from 3.19 to 3.12 Å with Mg on Y's site (1 Y, 5 Mg and 5 Pd, which end at 2.96 to 3.28 Å).", "A learned potential (PET-OMat) gave DFT its first guesses, and found no other low minimum by pushing the atoms around this pair, leaving aside any in which it goes back. Also relaxed: Mg–Y (3.36 Å), 0.13 eV higher; Mg–Pd1 (2.72 Å), 0.71 eV higher; Mg–Pd2 (2.88 Å), 0.79 eV higher; Pd1–Y (4.38 Å), 2.43 eV higher; Pd2–Y (5.66 Å), 2.51 eV higher; another Pd2–Y (5.66 Å), 3.45 eV higher; Pd2–Y (6.46 Å), 3.85 eV higher. Part of that comparison is only on the relaxation's coarser k-points. Pd2–Y (3.03 Å) and Pd1–Y (3.07 Å) don't count, since on relaxing one of the two atoms goes back to its own site."]}, "run_times": {"this_property": ["The learned potential PET-OMat, relaxations of a supercell with an antisite pair, 2 runs (54 atoms): 37 s (4 defect positions) and 56 s (6 defect positions) on 16 vCPUs (AMD EPYC).", "r²SCAN relaxation in a fixed cell, 12 runs (54 atoms, 3×3×3 k-mesh): from 54 s (4 steps) to 4.7 min (17 steps) on 16 vCPUs (AMD EPYC), summing to 29 min.", "r²SCAN single point, 25 runs: from 52 s (9 atoms, 1,050 k-points) to 5.0 min (54 atoms, 3×3×3 k-mesh, spin-polarised) on 16 vCPUs (AMD EPYC), summing to 84 min.", "r²SCAN single point (9 atoms, 162 k-points): 18 s on 4 vCPUs (AMD EPYC).", "Together these used 31 vCPU-hours.", "Its runs, timed or not, include those on the perfect crystal."]}}